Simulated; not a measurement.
{"series": "AlN with 16 X on cation sites and 8 Ta on cation sites, in a cell of 48 formula units, stress-free", "what_changes": "the element X", "about": "These values are gathered from the members' own records, and the series may have further members that aren't given here. A pair of members is compared in the methods that have both. The methods disagree on it if two put it in opposite orders, each by more than any stated margin, and it's otherwise too close to tell if one is within that margin. Signs are counted likewise. A percentage is null where the mean size is within the margin. Agreement between methods doesn't show that they're right.", "quantities": [{"quantity": "the rock salt phase's energy over the wurtzite phase's, in meV per formula unit", "methods_and_checks": ["DFT, from structures that the learned potential PET-MAD proposed. Each semilocal functional has its own relaxations, and any other method is a single point on those of r²SCAN+rVV10. Rock salt's cations are always quasi-random. The nearest checks against measurements follow, for r²SCAN+rVV10. The dopant's share past which rock salt is lower than wurtzite, against where it first appears in films: 33% off on 4 values (mark 25%). This missed our marks. It's 49% against 35 to 40% in AlScN, 37% against 58% in ZnMgO, and 19% against 30% in AlCrN."], "members": [{"member": "Mg", "note": "The wurtzite phase isn't kept in LDA.", "r²SCAN+rVV10": 2.7, "r²SCAN": 48.0, "PBEsol": -52.6, "HSE06": 14.0}, {"member": "Ca", "r²SCAN+rVV10": 53.8, "r²SCAN": 88.1, "PBEsol": 12.5, "LDA": -7.5, "HSE06": 71.6}, {"member": "Zn", "r²SCAN+rVV10": 263.5, "r²SCAN": 312.1, "PBEsol": 212.4, "LDA": 207.4, "HSE06": 273.0}], "agreement": {"margin": 2.0, "all methods": {"on_each_member's_sign": {"agree": 1, "disagree": 2}, "on_each_pair's_order": {"agree": 3, "disagree": 0}}, "r²SCAN against r²SCAN+rVV10": {"on_each_member's_sign": {"agree": 3, "disagree": 0}, "on_each_pair's_order": {"agree": 3, "disagree": 0}, "mean_difference": 42.7, "mean_absolute_difference_as_percent_of_the_mean_size": 40.1, "mean_absolute_difference_in_changes_between_members_as_percent_of_their_mean_size": 5.5}, "PBEsol against r²SCAN+rVV10": {"on_each_member's_sign": {"agree": 2, "disagree": 1}, "on_each_pair's_order": {"agree": 3, "disagree": 0}, "mean_difference": -49.2, "mean_absolute_difference_as_percent_of_the_mean_size": 46.2, "mean_absolute_difference_in_changes_between_members_as_percent_of_their_mean_size": 5.4}, "HSE06 against r²SCAN+rVV10": {"on_each_member's_sign": {"agree": 3, "disagree": 0}, "on_each_pair's_order": {"agree": 3, "disagree": 0}, "mean_difference": 12.9, "mean_absolute_difference_as_percent_of_the_mean_size": 12.1, "mean_absolute_difference_in_changes_between_members_as_percent_of_their_mean_size": 3.2}, "LDA against r²SCAN+rVV10": {"on_each_member's_sign": {"agree": 1, "disagree": 1}, "on_each_pair's_order": {"agree": 1, "disagree": 0}, "mean_difference": -58.7, "mean_absolute_difference_as_percent_of_the_mean_size": 37.0, "mean_absolute_difference_in_changes_between_members_as_percent_of_their_mean_size": 2.5}}}, {"quantity": "the wurtzite phase's gap, in eV", "methods_and_checks": ["DFT, from structures that the learned potential PET-MAD proposed. Each semilocal functional has its own relaxations, and any other method is a single point on those of r²SCAN+rVV10. The gap counts a defect's level. The nearest checks against measurements follow. The HSE06 gap, against AlScN, AlBN, AlYN and ZnMgO films: 12% off on 13 values (mark 10%); the changes are 39% off; 7 of 8 go the right way. This missed our marks."], "members": [{"member": "Mg", "note": "The wurtzite phase isn't kept in LDA.", "r²SCAN+rVV10": 1.83, "r²SCAN": 1.82, "PBEsol": 1.58, "HSE06": 2.65}, {"member": "Ca", "r²SCAN+rVV10": 1.82, "r²SCAN": 1.85, "PBEsol": 1.55, "LDA": 1.5, "HSE06": 2.56}, {"member": "Zn", "r²SCAN+rVV10": 1.43, "r²SCAN": 1.34, "PBEsol": 1.2, "LDA": 1.16, "HSE06": 2.24}], "agreement": {"margin": 0.03, "all methods": {"on_each_member's_sign": {"agree": 3, "disagree": 0}, "on_each_pair's_order": {"agree": 2, "disagree": 0, "too_close_to_tell": 1}}, "r²SCAN against r²SCAN+rVV10": {"on_each_member's_sign": {"agree": 3, "disagree": 0}, "on_each_pair's_order": {"agree": 2, "disagree": 0, "too_close_to_tell": 1}, "mean_difference": -0.0233, "mean_absolute_difference_as_percent_of_the_mean_size": 2.6, "mean_absolute_difference_in_changes_between_members_as_percent_of_their_mean_size": 30.0}, "PBEsol against r²SCAN+rVV10": {"on_each_member's_sign": {"agree": 3, "disagree": 0}, "on_each_pair's_order": {"agree": 2, "disagree": 0, "too_close_to_tell": 1}, "mean_difference": -0.25, "mean_absolute_difference_as_percent_of_the_mean_size": 14.8, "mean_absolute_difference_in_changes_between_members_as_percent_of_their_mean_size": 10.0}, "HSE06 against r²SCAN+rVV10": {"on_each_member's_sign": {"agree": 3, "disagree": 0}, "on_each_pair's_order": {"agree": 2, "disagree": 0, "too_close_to_tell": 1}, "mean_difference": 0.79, "mean_absolute_difference_as_percent_of_the_mean_size": 46.7, "mean_absolute_difference_in_changes_between_members_as_percent_of_their_mean_size": 20.0}, "LDA against r²SCAN+rVV10": {"on_each_member's_sign": {"agree": 2, "disagree": 0}, "on_each_pair's_order": {"agree": 1, "disagree": 0}, "mean_difference": -0.295, "mean_absolute_difference_as_percent_of_the_mean_size": 18.2, "mean_absolute_difference_in_changes_between_members_as_percent_of_their_mean_size": 12.8}}}, {"quantity": "the barrier to uniform reversal by the layered hexagonal structure, in meV per formula unit", "methods_and_checks": ["DFT, from structures that the learned potential PET-MAD proposed. Each semilocal functional has its own relaxations, and any other method is a single point on those of r²SCAN+rVV10. A barrier is its top over the starting state, so it leaves out the larger climb from any lower structure on the way. Barriers have no measured values. The nearest checks against measurements follow, for r²SCAN+rVV10. The steepest slope of a uniform reversal's energy against its polarisation, in stress-free cells, against alloy films' coercive fields: 4.0 times as large on 9 values (mark 50%). This missed our marks. In clamped AlScN it's 6 times. Films switch by nuclei and moving walls. That slope's relative changes, against those of coercive fields: the changes are 39% off; 12 of 14 go the right way. This met our marks."], "members": [{"member": "Mg", "note": "The wurtzite phase isn't kept in LDA.", "r²SCAN+rVV10": 18.9, "r²SCAN": 26.1, "PBEsol": 7.3, "HSE06": 19.6}, {"member": "Ca", "note": "No value, as the reversed state had 2 of its 24 columns turn back."}, {"member": "Zn", "r²SCAN+rVV10": 125.8, "r²SCAN": 137.0, "PBEsol": 103.6, "LDA": 102.5, "HSE06": 122.1}], "agreement": {"margin": 2.0, "all methods": {"on_each_member's_sign": {"agree": 2, "disagree": 0}, "on_each_pair's_order": {"agree": 1, "disagree": 0}}, "r²SCAN against r²SCAN+rVV10": {"on_each_member's_sign": {"agree": 2, "disagree": 0}, "on_each_pair's_order": {"agree": 1, "disagree": 0}, "mean_difference": 9.2, "mean_absolute_difference_as_percent_of_the_mean_size": 12.7, "mean_absolute_difference_in_changes_between_members_as_percent_of_their_mean_size": 3.7}, "PBEsol against r²SCAN+rVV10": {"on_each_member's_sign": {"agree": 2, "disagree": 0}, "on_each_pair's_order": {"agree": 1, "disagree": 0}, "mean_difference": -16.9, "mean_absolute_difference_as_percent_of_the_mean_size": 23.4, "mean_absolute_difference_in_changes_between_members_as_percent_of_their_mean_size": 9.9}, "HSE06 against r²SCAN+rVV10": {"on_each_member's_sign": {"agree": 2, "disagree": 0}, "on_each_pair's_order": {"agree": 1, "disagree": 0}, "mean_difference": -1.5, "mean_absolute_difference_as_percent_of_the_mean_size": 3.0, "mean_absolute_difference_in_changes_between_members_as_percent_of_their_mean_size": 4.1}}}, {"quantity": "the barrier on the lowest free path found, in meV per formula unit", "methods_and_checks": ["DFT, from structures that the learned potential PET-MAD proposed. Each semilocal functional has its own relaxations, and any other method is a single point on those of r²SCAN+rVV10. A barrier is its top over the starting state, so it leaves out the larger climb from any lower structure on the way. On a free path the rows of atoms needn't reverse in step, so its barrier depends on the cell's size. The main method is r²SCAN+rVV10. The other methods have only the saddle that is highest in the main one. Barriers have no measured values. The nearest checks against measurements follow, for r²SCAN+rVV10. The steepest slope of a uniform reversal's energy against its polarisation, in stress-free cells, against alloy films' coercive fields: 4.0 times as large on 9 values (mark 50%). This missed our marks. In clamped AlScN it's 6 times. Films switch by nuclei and moving walls. That slope's relative changes, against those of coercive fields: the changes are 39% off; 12 of 14 go the right way. This met our marks."], "members": [{"member": "Mg", "note": "The wurtzite phase isn't kept in LDA. Its own record lists a doubt. In PBEsol no saddle was found near the free path's top, so it has no value there. The free path's top lies at 0.74 eV a cell in PET-MAD and 0.43 in r²SCAN+rVV10, where an atom has moved 0.48 Å from the path. So the search is a poor guide here, and it wasn't tested that this saddle still joins the two states.", "r²SCAN+rVV10": 9.0, "r²SCAN": 14.4, "HSE06": 9.6}, {"member": "Ca", "note": "No value, for a reason that its own record gives."}, {"member": "Zn", "r²SCAN+rVV10": 44.5, "r²SCAN": 36.7, "PBEsol": 44.7, "LDA": 51.9, "HSE06": 31.8}], "agreement": {"margin": 2.0, "all methods": {"on_each_member's_sign": {"agree": 2, "disagree": 0}, "on_each_pair's_order": {"agree": 1, "disagree": 0}}, "r²SCAN against r²SCAN+rVV10": {"on_each_member's_sign": {"agree": 2, "disagree": 0}, "on_each_pair's_order": {"agree": 1, "disagree": 0}, "mean_difference": -1.2, "mean_absolute_difference_as_percent_of_the_mean_size": 24.7, "mean_absolute_difference_in_changes_between_members_as_percent_of_their_mean_size": 37.2}, "HSE06 against r²SCAN+rVV10": {"on_each_member's_sign": {"agree": 2, "disagree": 0}, "on_each_pair's_order": {"agree": 1, "disagree": 0}, "mean_difference": -6.05, "mean_absolute_difference_as_percent_of_the_mean_size": 24.9, "mean_absolute_difference_in_changes_between_members_as_percent_of_their_mean_size": 37.5}}}, {"quantity": "the polarisation that reverses by the layered hexagonal structure, in μC/cm²", "methods_and_checks": ["DFT, from structures that the learned potential PET-MAD proposed. Each semilocal functional has its own relaxations, and any other method is a single point on those of r²SCAN+rVV10. The nearest checks against measurements follow, for r²SCAN+rVV10. The polarisation, against the remanent one of AlScN, AlBN, AlYN, AlGdN, GaScN and ZnMgO films: 7% off on 15 values (mark 10%); the changes are 37% off; 6 of 6 go the right way. This met our marks."], "members": [{"member": "Mg", "note": "The wurtzite phase isn't kept in LDA.", "r²SCAN+rVV10": 110.8, "r²SCAN": 112.1, "PBEsol": 107.7}, {"member": "Ca", "note": "No value, as the reversed state had 2 of its 24 columns turn back."}, {"member": "Zn", "r²SCAN+rVV10": 118.3, "r²SCAN": 119.7, "PBEsol": 117.2, "LDA": 118.2}], "agreement": {"margin": 0.3, "all methods": {"on_each_member's_sign": {"agree": 2, "disagree": 0}, "on_each_pair's_order": {"agree": 1, "disagree": 0}}, "r²SCAN against r²SCAN+rVV10": {"on_each_member's_sign": {"agree": 2, "disagree": 0}, "on_each_pair's_order": {"agree": 1, "disagree": 0}, "mean_difference": 1.35, "mean_absolute_difference_as_percent_of_the_mean_size": 1.2, "mean_absolute_difference_in_changes_between_members_as_percent_of_their_mean_size": 1.3}, "PBEsol against r²SCAN+rVV10": {"on_each_member's_sign": {"agree": 2, "disagree": 0}, "on_each_pair's_order": {"agree": 1, "disagree": 0}, "mean_difference": -2.1, "mean_absolute_difference_as_percent_of_the_mean_size": 1.8, "mean_absolute_difference_in_changes_between_members_as_percent_of_their_mean_size": 26.7}}}]}